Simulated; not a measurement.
{"formula": "Ba2Cu6As5", "space_group": "I4/mmm", "property": "orbital make-up of the electronic states", "method": {"name": "r²SCAN, with Löwdin's projections of the states", "program": "our DFT code", "known_error": "In our tests on 61 crystals, our DFT code and VASP agreed within 0.05 eV on a centre and 1 point on a share nine times in ten, but another choice of orbitals often changes a share by 10 to 60% of itself, and typically moves a centre by 0.1 eV, or by 0.3 for an early metal's d and 0.7 for a metal's p."}, "notes": ["Our DFT code projects the states on free atoms' orbitals, made orthogonal by Löwdin's method, and our own script averages over energy, so counts and shares are approximate.", "A shell's centre is the mean energy of the middle 80% of its filled states, over all its element's atoms, and its marks are the means around their 10% and 90% points. Its count includes its share of the bonds, so a formally empty shell has one too.", "Energies are from the Fermi level, and states are counted down to −12 eV, or −17 for Ba 5p, As 4s and As 4p. A shell may have gaps between its marks, so its centre is a mean and needn't be a level. Weight in a distant band can pull a mark far out, and the centre too.", "Densities of states are of both spins, and are converged to about 5%, except beside narrow peaks and in dips. Those at the Fermi level are averaged over about 0.1 eV, so beside a steep edge they take in its tail.", "The rest of the states lies in shells that aren't named, such as most elements' outer s, or in no orbital, as between the atoms. Most metals' empty p shells aren't projected on, so their neighbours' counts and shares take in part of that weight.", "The empty d shell of Ba is projected on for the shares, and not for the counts.", "The d shell of Ba is wide enough to take in part of the neighbours' states, so its weight at the Fermi level can be too high.", "These states are calculated without spin–orbit coupling, which would split Ba 5p."], "values": {"filled_shells": {"Ba 5p": {"electrons_per_atom": 6.0, "centre_eV": -13.58, "lower_mark_eV": -14.0, "upper_mark_eV": -12.6}, "Cu 3d": {"electrons_per_atom": 9.7, "centre_eV": -3.1, "lower_mark_eV": -4.2, "upper_mark_eV": -1.8}, "As 4s": {"electrons_per_atom": 1.8, "centre_eV": -11.1, "lower_mark_eV": -12.6, "upper_mark_eV": -6.1}, "As 4p": {"electrons_per_atom": 4.3, "centre_eV": -3.15, "lower_mark_eV": -5.6, "upper_mark_eV": -0.5}}, "states_at_the_fermi_level_per_eV_per_atom": 0.43, "mean_states_per_eV_per_atom_in_ranges_from_the_fermi_level": {"−1.5 to 0 eV": 0.56, "−0.3 to 0 eV": 0.48, "0 to 0.3 eV": 0.43, "0 to 1.5 eV": 0.26}, "shares_at_the_fermi_level_percent": {"As 4p": 58, "Cu 3d": 25, "Ba 5d": 9, "As 4s": 2, "the rest": 6}, "states_at_the_fermi_level_per_eV_per_atom_of_its_element": {"Ba 5d": 0.25, "Cu 3d": 0.23, "As 4s": 0.019, "As 4p": 0.65}}, "structure": {"cell": {"a": 4.131, "c": 29.888}, "sites": [["Ba", "4e", 0, 0, 0.148], ["Cu", "4d", 0, 0.5, 0.25], ["Cu", "8g", 0, 0.5, 0.0464], ["As", "2a", 0, 0, 0], ["As", "4e", 0, 0, 0.293], ["As", "4e", 0, 0, 0.4118]], "relaxed_in": "r²SCAN", "starting_structure": "a calculated one, made by putting other elements into a structure from the Materials Project or the Crystallography Open Database and relaxing it with the learned potential PET-OMat"}, "ground_state": {"method": "r²SCAN", "program": "our DFT code", "energy_above_hull_meV_per_atom": 25, "magnetic_order": "none"}, "notes_on_the_results": {"notes": ["Within 1.5 eV of the Fermi level the density of states, per eV and atom and averaged over about 0.1 eV, is highest (0.78) at the lower end of that range. Within 1.5 eV of the Fermi level it is lowest (0.057) at the upper end of that range."]}, "run_times": {"this_property": ["Our DFT code, r²SCAN single point with density of states, 2 runs (13 atoms, 9×9×9 k-mesh, 16×16×16 k-mesh for the density of states): 54 to 56 s each on 16 vCPUs (AMD EPYC).", "Of these, the runs added for the analysis of the shells (methods run: r²SCAN) used 14 vCPU-minutes.", "Of these, the runs added for the analysis of the Fermi level (methods run: r²SCAN) used 15 vCPU-minutes.", "A calculation may also rest on runs that weren't added for it."]}}